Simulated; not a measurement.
{"formula": "HoPtGa", "space_group": "Pnma", "property": "electric field gradients and quadrupole couplings", "method": {"name": "r²SCAN", "program": "our DFT code", "known_error": "These runs use's own PAW data, which differ from the ground state's."}, "notes": ["The gradients are for atoms at rest. Vzz is the tensor's principal value of largest size. A coupling is the size of eQVzz/h, for the isotope's tabulated quadrupole moment Q (Stone, IAEA, INDC(NDS)-0833, 2021).", "Spin–orbit coupling is left out, which can move the gradients at and beside Pt. In our tests it moved some heavy elements' by next to nothing, and Bi's in Bi₂Se₃ by over half.", "We haven't compared a gradient at Pt with measurement, so the known error doesn't cover it.", "In our tests on five metals of lanthanides with 4f in the core, each relaxed in both codes, our DFT code's and VASP's gradients at atoms other than the lanthanide and Pt differed by up to a quarter, and small ones and their asymmetries by more.", "Any hyperfine field from the 4f moments of Ho is left out.", "The remaining notes are on the crystal's structure and ground state.", "Ho is calculated as trivalent, with its 4f electrons held in the core, so their moment and levels are left out. Its PAW file is pslibrary's, regenerated with an added f projector that was set by agreement with VASP.", "The ground state's values with spin–orbit coupling are our DFT code's without it, plus the changes that VASP finds in r²SCAN, since our DFT code can't add it with our PAW files that hold 4f electrons in the core."], "caution": "Some of these results are doubtful; see the notes after them.", "structure": {"cell": {"a": 6.836, "b": 4.404, "c": 7.607}, "sites": [["Ho", "4c", 0.0133, 0.25, 0.2007], ["Pt", "4c", 0.2771, 0.25, 0.9044], ["Ga", "4c", 0.1759, 0.25, 0.577]], "relaxed_in": "r²SCAN", "starting_structure": "a calculated one from the Materials Project"}, "values": {"sites": {"Ho": {"Vzz_1e21_V_per_m2": null}, "Pt": {"Vzz_1e21_V_per_m2": 29.8, "asymmetry": 0.32, "Vzz_axis": "at 87° to its shortest bond (to Ga)"}, "Ga": {"Vzz_1e21_V_per_m2": 8.52, "asymmetry": 0.13, "isotope": "69Ga", "quadrupole_coupling_size_MHz": 35.2, "highest_NQR_line_MHz": 17.7}}}, "ground_state": {"method": "r²SCAN", "program": "our DFT code", "energy_above_hull_meV_per_atom": 0, "magnetic_order_without_4f_moments": "none"}, "notes_on_the_results": {"notes": ["In 10²¹ V/m², Vzz comes out as +5.49 (asymmetry 0.24) at Ho. That isn't given as a value, since the 4f electrons are frozen as a round shell, which leaves out their own gradient.", "By Löwdin's projections in our DFT code, Pt's d orbitals hold 8.95 electrons, and dxy + dx²−y² − (dxz + dyz)/2 − dz² is −0.03, with z along the axis of Vzz. These counts move charge from anions to cations, so they compare only between sites with like neighbours, and to about 0.03 electron. A positive imbalance makes Vzz more positive, but uneven p orbitals, which aren't counted, often outweigh it.", "The gradient at Pt is what is left of large parts that cancel.", "At Ga, a coarser mesh of k-points may change the gradient by up to a quarter, or by 0.04 × 10²¹ V/m² where it is small.", "The remaining notes are on the crystal's structure and ground state.", "Learned potentials relaxed some other structures of this formula and put them higher, and DFT didn't calculate them, so one may still be lower."]}, "run_times": {"this_property": ["Our DFT code, r²SCAN single point with electric field gradients (12 atoms, 840 k-points): 1.8 min on 4 vCPUs (Intel Xeon).", "Our DFT code, r²SCAN single point with electric field gradients on a coarser k-mesh as a check (12 atoms, 400 k-points): 44 s on 4 vCPUs (Intel Xeon).", "Our DFT code, r²SCAN single point (12 atoms, 400 k-points): 17 s on 16 vCPUs (AMD EPYC).", "Together these used 15 vCPU-minutes."]}}